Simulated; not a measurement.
{"formula": "C6H18Cl4P2Si", "space_group": "P2_1/c", "property": "refractive index and optical absorption", "method": {"name": "r²SCAN+rVV10 by independent particles, moved to HSE06's gap, without excitons, local fields, phonons or spin–orbit coupling", "program": "dft", "known_error": "In our tests on three crystals of molecules or rare-gas atoms the refractive index was 6 to 9% too high, partly because their relaxed cells are denser than the measured ones."}, "notes": ["The onsets rest on HSE06's gap, which is too narrow in such crystals, and leave out excitons, which lower a real edge and so take back much of that error, or reverse it. In our two tests, that gap lay 0.3 and 0.4 eV above the measured edge of absorption.", "Coordinates of k are in the reciprocal axes of the conventional cell.", "The remaining notes are on the crystal's structure and ground state.", "In a crystal of molecules, the gap in r²SCAN+rVV10 was typically 35 to 45% narrower than by G₀W₀ in our tests."], "values": {"refractive_index_at_long_wavelengths": 1.73, "electronic_permittivity": 3.01, "refractive_index_at_589_nm": 1.76, "refractive_index_at_589_nm_by_polarisation": {"at 44° from a": 1.75, "along b": 1.75, "at 32° from c": 1.77}, "birefringence_at_long_wavelengths": 0.017, "birefringence_at_589_nm": 0.017, "abbe_number": 43, "onset_of_direct_absorption_at_1_per_μm_eV": 5.55, "onset_above_band_gap_eV": 0.0, "onset_of_direct_absorption_at_10_per_μm_eV": 5.72, "direct_absorption_at_589_nm_per_μm": 0, "efficiency_of_an_ideal_solar_cell_0.5_μm_thick_by_direct_absorption_percent": 0.0}, "structure": {"cell": {"a": 6.467, "b": 8.185, "c": 12.97, "beta": 101.86}, "sites": [["Si", "2a", 0, 0, 0], ["C", "4e", -0.0018, 0.1367, 0.635], ["C", "4e", 0.3328, 0.1476, 0.2284], ["C", "4e", 0.3573, 0.1766, 0.5379], ["P", "4e", 0.1791, 0.2125, 0.1029], ["H", "4e", 0.0756, 0.6839, 0.8028], ["H", "4e", 0.0864, 0.0259, 0.6625], ["H", "4e", 0.1222, 0.6109, 0.935], ["H", "4e", 0.2302, 0.0786, 0.2695], ["H", "4e", 0.2728, 0.1417, 0.4594], ["H", "4e", 0.3943, 0.2546, 0.275], ["H", "4e", 0.4124, 0.0672, 0.5837], ["H", "4e", 0.4624, 0.0702, 0.216], ["H", "4e", 0.4903, 0.2541, 0.5303], ["Cl", "4e", 0.1845, 0.6928, 0.6039], ["Cl", "4e", 0.2344, 0.5036, 0.3961]], "relaxed_in": "r²SCAN+rVV10", "starting_structure": "a measured one from the Crystallography Open Database"}, "ground_state": {"method": "r²SCAN+rVV10", "program": "dft", "energy_above_hull_meV_per_atom": 3, "magnetic_order": "none"}, "notes_on_the_results": {"notes": ["Every transition is moved up by 0.82 eV, which makes the least direct gap 5.55 eV, as in HSE06. That is also its band gap.", "The transition across r²SCAN+rVV10's least direct gap, at the zone-boundary point k = (0.5, 0.5, 0), is weak: its Kane energy 2|p|²/m is 0.05 eV, as a mean over polarisations. Several states lie at each end, and the Kane energy is summed over those at one end. The first transition at that point whose mean Kane energy is 1 eV or more lies 0.21 eV higher.", "Some polarisation reaches 1 per μm at 5.55 eV, and at 5.70 eV all of them do, a spread of 0.15 eV. The first polarisation lies at 31° from c and the last at 30° from a, 79° apart.", "Up to 13 eV, the mean ε₂, smoothed by 0.1 eV, has peaks of 0.74 at 5.8 eV, 4.7 at 8.4 eV, 4.3 at 9.4 eV and 4.1 at 10.9 eV."]}, "run_times": {"this_property": ["HSE06 single point with band energies (62 atoms, 12 k-points, bands at 9 k-points): 35 s on 32 vCPUs (AMD EPYC).", "r²SCAN+rVV10 single point with independent-particle optics (62 atoms, 30 k-points, 241 bands, k·p interpolation between the k-points): 42 s on 16 vCPUs (AMD EPYC).", "r²SCAN+rVV10 single point with independent-particle optics (62 atoms, 30 k-points, 1 k-point for the optics, 104 empty bands): 26 s on 16 vCPUs (AMD EPYC).", "Together these used 37 vCPU-minutes."]}}